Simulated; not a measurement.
{"formula": "ScCo3C", "space_group": "Pm-3m", "property": "shifts of the vibrations at Γ with pressure", "method": {"name": "harmonic modes at Γ, from force constants by displacements in r²SCAN, in cells with 2% less and more volume, with the shape and atoms relaxed, in the same magnetic order", "program": "The DFT code, with our own scripts for the modes and their slopes", "known_error": "In our only test on a metal, Sb, the slope was nearly twice the measured one, while in 14 insulators without moments, half of 62 measured slopes, all under 10 cm⁻¹ per GPa, were met within 0.4."}, "notes": ["A Grüneisen parameter is −d ln ν/d ln V, and a slope is that times the frequency over the bulk modulus, both at zero pressure and 0 K.", "In our tests, two codes' Grüneisen parameters differed by up to 0.15 for lines above 170 cm⁻¹, and mostly by up to 0.4 for those from 90 to 150, and none under 90 was compared. For a line near 90 cm⁻¹ that pressure softens fast, they were −5.9 and −4.4.", "In our tests on 20 non-magnetic metals in r²SCAN, 1.5 times the k-points along each axis changed the highest line's Grüneisen parameter by 3% or less in 18, and by 10 and 14% in the other two.", "The k-points can move a metal's low modes far: in our tests a denser mesh raised one by half in one metal, and made a large imaginary one real in another.", "The remaining notes are on the crystal's structure and ground state.", "r²SCAN puts the magnetic metals Cr, Fe and Co too low in energy beside many of their compounds, so one that has been made can seem unstable, most of all where that element is among its competing phases.", "r²SCAN can give a metal moments that are too large, or that the real one lacks, and can choose the wrong order."], "caution": "Some of these results are doubtful; see the notes after them.", "values": {"highest_mode_slope_cm-1_per_GPa": 6.0, "highest_mode_gruneisen_parameter": 1.74, "least_gruneisen_parameter_of_modes_from_50_cm-1": -0.1, "modes": [{"frequency_cm-1": 161, "symmetry": "T1u", "allowed_in": "infrared", "gruneisen_parameter": -0.1, "slope_cm-1_per_GPa": 0.0, "kinetic_energy_and_motion": "Co 75%"}, {"frequency_cm-1": 191, "symmetry": "T2u", "allowed_in": "neither Raman nor infrared", "gruneisen_parameter": 1.53, "slope_cm-1_per_GPa": 1.6, "kinetic_energy_and_motion": "Co 100%"}, {"frequency_cm-1": 252, "symmetry": "T1u", "allowed_in": "infrared", "gruneisen_parameter": 1.45, "slope_cm-1_per_GPa": 2.0, "kinetic_energy_and_motion": "Sc 68%, Co 31%"}, {"frequency_cm-1": 614, "symmetry": "T1u", "allowed_in": "infrared", "gruneisen_parameter": 1.74, "slope_cm-1_per_GPa": 6.0, "kinetic_energy_and_motion": "C 82%, Co 18%; stretches Co–C"}], "bulk_modulus_GPa": 180}, "structure": {"cell": {"a": 3.833}, "sites": [["Sc", "1a", 0, 0, 0], ["Co", "3c", 0, 0.5, 0.5], ["C", "1b", 0.5, 0.5, 0.5]], "relaxed_in": "r²SCAN", "starting_structure": "a calculated one from the Materials Project"}, "ground_state": {"method": "r²SCAN", "program": "dft", "energy_above_hull_meV_per_atom": 84, "magnetic_order": "ferromagnetic"}, "notes_on_the_results": {"notes": ["If it's really a metal, free electrons largely hide the infrared lines.", "A separate calculation of its harmonic spectrum, by frozen waves, found no imaginary mode at its own wavevectors."]}, "run_times": {"this_property": ["r²SCAN relaxation in a fixed cell, 3 runs (5 atoms, 1,458 k-points, spin-polarised, 1 step): 9 to 10 s each on 4 vCPUs (AMD EPYC), summing to 29 s.", "r²SCAN finite-difference Γ-point phonons with their ground state, 3 runs (5 atoms, 1,458 k-points, spin-polarised): 56 to 72 s each on 16 vCPUs (AMD EPYC), summing to 3.2 min.", "Together these used 54 vCPU-minutes."]}}